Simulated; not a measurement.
{"formula": "Ce2S3", "space_group": "Pnma", "property": "band gap", "method": {"name": "HSE06, without phonons or spin–orbit coupling", "program": "dft", "known_error": "We have no test on such magnets, and in our tests on 44 magnetic insulators of 3d metals HSE06 missed the measured gap by 0.7 eV on average."}, "notes": ["The remaining notes are on the crystal's structure and ground state.", "One compound that might be among its lowest competing phases, Ce₁₅S₂₂ (structure by analogy, space group C2/m, with 37 atoms in its primitive cell), went uncalculated, so the energy above the hull may be too low.", "r²SCAN leaves the 4f electron of trivalent Ce at the Fermi level, which can make an insulator a metal. A partly filled 4f shell has several states in r²SCAN, and a calculation can end in one that is up to 0.1 eV per atom above the lowest.", "r²SCAN can give a metal moments that are too large, or that the real one lacks, and can choose the wrong order."], "caution": "The crystal's structure or ground state is in some doubt; see the notes after the results.", "structure": {"cell": {"a": 7.572, "b": 4.098, "c": 15.665}, "sites": [["Ce", "4c", 0.1375, 0.25, 0.2074], ["Ce", "4c", 0.2631, 0.25, 0.9577], ["S", "4c", 0.0123, 0.25, 0.392], ["S", "4c", 0.1507, 0.25, 0.7803], ["S", "4c", 0.3732, 0.25, 0.5682]], "relaxed_in": "r²SCAN", "starting_structure": "a measured one from the Crystallography Open Database"}, "values": {"band_gap_eV": 1.37, "gap_type": "direct", "valence_top_at": "Γ", "conduction_bottom_at": "Γ", "least_direct_gap_eV": 1.37}, "measured": ["Measured on Ce2S3 (γ, I-43d): band gap 1.9 eV (Ce 4f to 5d conduction band, approximate, dark red pigment).", "Measured on Ce2S3 (Th3P4 type, I-43d): band gap 2.24 eV.", "Measured on Ce2S3 (γ, I-43d): band gap 1.9 eV (approximate, Ce 4f to 5d transition, red pigment).", "Measured on Ce2S3 (phase not stated): band gap 2.0 eV."], "ground_state": {"method": "r²SCAN", "program": "dft", "energy_above_hull_meV_per_atom": 0, "band_gap_eV": 0.0, "magnetic_order": "ferromagnetic", "kind_of_order_is_decided_in_this_method": false}, "notes_on_the_results": {"notes": ["Both edges belong to the majority spin.", "The structure was relaxed as a metal's, since r²SCAN leaves it no gap.", "The remaining notes are on the crystal's structure and ground state.", "Learned potentials relaxed some other structures of this formula and put them higher, and DFT didn't calculate them, so one may still be lower.", "The magnetic order is undecided, since the lowest states are too close to rank with confidence.", "The ground state's bands, in r²SCAN, touch or overlap only slightly, and that functional can close a real gap."]}, "run_times": {"this_property": ["HSE06 single point with band energies (20 atoms, 32 k-points, bands at 4 k-points, spin-polarised): 94 min on 32 vCPUs (AMD EPYC)."]}}